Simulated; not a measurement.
{"layers_of": "H", "formula": "H", "series": "Only the coverage changes.", "face": "TiN(100)", "about": "Part of a network of reactions for the thermal atomic layer deposition of TiN on itself. The slab was cut from the crystal at rev-vdW-DF2's lattice (a = 4.230 Å), and is 6.4 Å thick, with its lowest 50% of atoms held and N and Ti outermost. In rev-vdW-DF2 it had the lowest surface energy of 6 endings with the film's own formula, of 6 low-index faces that aren't polar, each in its smallest cell. In rev-vdW-DF2's tests of this slab with Cl, CO and an adatom, a finer k-mesh than the energies' moved an energy of adsorption by up to 0.03 eV (1.4%), a wider cell (where the site was the same) by 0.010 eV (0.5%), and more held layers by 0.12 eV (6.2%), where the percentages are of those energies' mean size. Its low work function can bring the program's warning of density in the vacuum, but 7.5 Å more vacuum moved the energies of NH₃, NH₂ and Br by under 0.001 eV (0.1% of their binding). Vibrations are taken on a rigid slab, so by the reduced mass the stretch of a bond to one of its N, other than H's, can be a quarter or more too low.", "method": "Plane-wave PAW DFT in our DFT code. rev-vdW-DF2 made the structures and vibrations, from starts that learned potentials proposed, and r²SCAN+rVV10, optB88-vdW and RPBE are single points on those structures. optB88-vdW is close kin to rev-vdW-DF2, so their agreement shows little. RPBE has no dispersion, so it binds large fragments too weakly, to the slab and to each other. A star marks what is adsorbed. Energies are electronic, with no zero-point energy unless they say so. PET-MAD ran with D3 dispersion. The slab is Ti48N48, with its lowest 48 atoms held, in a cell of 1.07 nm² by 22.5 Å, with a dipole correction. Its k-mesh is 2×2 shifted for structures and 3×3 for energies, which are extrapolated from a Gaussian smearing of 0.2 eV. Each energy had a search for lower electronic states. rev-vdW-DF2's also tested for a magnet, and the other methods have spin only where it found one. Each layer is the lowest that was found with every copy whole and touching the slab, and with no atom of the slab over about 1.8 Å from its site. It has to repeat with the cell, so an order that doesn't fit is missed. Copies may not come within bonding distance, of about 1.25 single bonds, except by metal, Si or B atoms, or as bare P. Nothing here tests a layer against breaking up, or against a compound of the film.", "known_errors": ["Against 9 binding energies of H, O and small molecules on Ru, Rh and Ir, derived from measurements, the mean absolute error was 0.33 eV (29% of the mean size) in rev-vdW-DF2, 0.49 (43%) in r²SCAN+rVV10, 0.33 (29%) in optB88-vdW and 0.29 (25%) in RPBE. In rev-vdW-DF2, all of them were too strong. RPBE's error is mostly that of NH₃ and two alkanes, which it binds too weakly or not at all. In rev-vdW-DF2, 7 differences between them of over 0.2 eV (0.61 on average) were 25% off, and 100% had the right sign. So rev-vdW-DF2 missed our pass mark (0.2 eV and 25%, with differences under 50% off and 85% right in sign). Trends between faces are barely tested. No measured case had a halogen, a precursor or a large ligand, or was on Mo or a compound.", "Against the 7 densest layers seen in vacuum on Ru and Rh, the mean absolute error was 0.10 of a layer (17% of the mean size) in rev-vdW-DF2, 0.14 (23%) in r²SCAN+rVV10, 0.10 (17%) in optB88-vdW and 0.08 (14%) in RPBE. Ours end where one more molecule binds by under 30 kT, partly at assumed temperatures, and Cl's and Br's were 56% and 31% too dense in rev-vdW-DF2, though slow sticking may limit the measured ones. Against 2 measured falls of binding with coverage on Ru, the mean absolute error was 0.18 eV (41% of the mean size) in rev-vdW-DF2, 0.15 (34%) in r²SCAN+rVV10, 0.18 (40%) in optB88-vdW and 0.07 (16%) in RPBE. So rev-vdW-DF2 met our pass mark (20% in the layers, and 0.2 eV and 50% in the falls). No measured case was of a large ligand, or on Mo or a compound.", "For 42 random fragments and faces, a search twice as long from another seed differed by 0.010 eV a copy on average over 216 counts (4% of their mean change with coverage), and 0.24 at worst, where no atom of the slab had moved by over 0.8 Å. Where one had, it was 0.037 eV a copy on average over 69 counts (11% of their mean change with coverage), and 0.23 at worst.", "In 54 random cases with no spin in the narrower cells, VASP's r²SCAN+rVV10 gave the changes in a copy's mean energy with coverage within 0.011 eV of this program's on average (2.4% of their mean size), and 0.05 eV at worst."], "search": "At each count the learned potential PET-MAD began 64 to 112 relaxations, of ordered and random arrangements and of changes to the lowest. Another learned potential also ranked the lowest, with short anneals. DFT relaxed up to 7 of each count, and a lower one may exist.", "reaction": "½ H2(g) → H*", "how_to_read": "A further copy's energy is the mean for those added since the row before. Structures have z from the clean slab's highest atom. Only the last listed copy vibrates, with everything else still, and it needn't be a typical one.", "clean_face_in_rev-vdW-DF2": {"sides_Å": [[10.78, 0.0], [-4.15, 9.96]], "repeats_of_its_smallest_cell": 12, "work_function_eV": 3.17, "highest_atoms_Å": "Ti 2.91 7.05 -2.17; Ti 5.40 5.39 -2.17; Ti 7.89 3.73 -2.17; Ti -1.24 6.22 -2.17; Ti 1.25 4.56 -2.17; Ti 3.74 2.90 -2.17; Ti 6.23 1.24 -2.17; Ti 4.57 9.54 -2.17; Ti -0.40 2.08 -2.17; Ti 2.08 0.42 -2.17; Ti 0.42 8.71 -2.17; Ti 7.06 7.88 -2.17; N 2.50 9.13 -2.15; N 4.99 7.47 -2.14; N 7.48 5.81 -2.15; N -1.65 8.30 -2.14; N 0.84 6.64 -2.14; N 3.33 4.98 -2.15; N 5.82 3.32 -2.14; N 8.31 1.66 -2.14; N -0.82 4.15 -2.15; N 1.67 2.49 -2.15; N 4.16 0.83 -2.15; N 0.01 0.00 -2.14; Ti 2.50 9.13 -0.15; Ti 4.99 7.47 -0.15; Ti 7.48 5.81 -0.15; Ti -1.65 8.30 -0.15; Ti 0.84 6.64 -0.15; Ti 3.33 4.98 -0.15; Ti 5.82 3.32 -0.15; Ti 8.31 1.66 -0.15; Ti -0.82 4.15 -0.15; Ti 1.67 2.49 -0.15; Ti 4.16 0.83 -0.15; Ti 0.01 0.00 -0.15; N 2.91 7.05 0.00; N 5.40 5.39 0.00; N 7.89 3.73 0.00; N -1.23 6.22 0.00; N 1.25 4.56 0.00; N 3.74 2.90 0.00; N 6.23 1.24 0.00; N 4.57 9.54 0.00; N -0.41 2.07 0.00; N 2.08 0.41 0.00; N 0.42 8.71 0.00; N 7.06 7.88 0.00"}, "layers": [{"copies": 1, "per_nm²": 0.9, "each_further_copy_eV": {"rev-vdW-DF2": 0.25, "r²SCAN+rVV10": 0.09, "optB88-vdW": 0.19, "RPBE": 0.31, "range": "0.22 eV, 105% of their mean size (0.16 eV without RPBE)", "signs": "agree"}, "in_rev-vdW-DF2": {"copies_by_their_bonds": {"H to 1 Ti": 1}, "bonds_to_the_slab_Å": {"H–Ti": "1.77"}, "mean_bader_charge_e": -0.5, "work_function_eV": 3.69, "largest_move_of_a_slab_atom_Å": 0.21, "the_last_copy's_wavenumbers_cm-1": "469 471 1466", "structure_Å": "H 0.84 6.64 1.84"}}, {"copies": 4, "per_nm²": 3.7, "each_further_copy_eV": {"rev-vdW-DF2": 0.34, "r²SCAN+rVV10": 0.3, "optB88-vdW": 0.37, "RPBE": 0.49, "range": "0.19 eV, 51% of their mean size (0.07 eV without RPBE)", "signs": "agree"}, "mean_of_all_copies_eV": {"rev-vdW-DF2": 0.31, "r²SCAN+rVV10": 0.25, "optB88-vdW": 0.32, "RPBE": 0.44}, "in_rev-vdW-DF2": {"copies_by_their_bonds": {"H to 1 Ti": 2, "H to 1 N": 2}, "bonds_to_the_slab_Å": {"H–N": "1.05", "H–Ti": "1.80"}, "to_the_nearest_other_copy_Å": "1.97 to 1.98", "mean_bader_charge_e": -0.06, "work_function_eV": 3.84, "largest_move_of_a_slab_atom_Å": 0.24, "the_last_copy_is_bonded": "H to 1 Ti", "the_last_copy's_wavenumbers_cm-1": "564 602 1420", "structure_Å": "H 5.05 7.42 1.76; H 5.58 5.66 1.05; H 6.89 7.62 1.05; H 7.41 5.85 1.76"}}, {"copies": 6, "per_nm²": 5.6, "each_further_copy_eV": {"rev-vdW-DF2": 0.37, "r²SCAN+rVV10": 0.31, "optB88-vdW": 0.38, "RPBE": 0.51, "range": "0.20 eV, 51% of their mean size (0.07 eV without RPBE)", "signs": "agree"}, "mean_of_all_copies_eV": {"rev-vdW-DF2": 0.33, "r²SCAN+rVV10": 0.27, "optB88-vdW": 0.34, "RPBE": 0.47}, "in_rev-vdW-DF2": {"copies_by_their_bonds": {"H to 1 Ti": 3, "H to 1 N": 3}, "bonds_to_the_slab_Å": {"H–N": "1.05 to 1.06", "H–Ti": "1.79 to 1.80"}, "to_the_nearest_other_copy_Å": "1.79 to 1.97", "mean_bader_charge_e": -0.05, "work_function_eV": 4.14, "largest_move_of_a_slab_atom_Å": 0.23, "the_last_copy_is_bonded": "H to 1 Ti", "the_last_copy's_wavenumbers_cm-1": "559 607 1431", "structure_Å": "H 4.99 7.45 1.73; H 3.10 6.76 1.06; H 5.35 5.64 1.03; H 7.02 7.53 1.05; H 7.44 5.94 1.75; H 3.31 5.10 1.75"}}, {"copies": 10, "per_nm²": 9.3, "each_further_copy_eV": {"rev-vdW-DF2": 0.4, "r²SCAN+rVV10": 0.3, "optB88-vdW": 0.38, "RPBE": 0.54, "range": "0.24 eV, 59% of their mean size (0.10 eV without RPBE)", "signs": "agree"}, "mean_of_all_copies_eV": {"rev-vdW-DF2": 0.36, "r²SCAN+rVV10": 0.28, "optB88-vdW": 0.36, "RPBE": 0.5}, "in_rev-vdW-DF2": {"copies_by_their_bonds": {"H to 1 Ti": 6, "H to 1 N": 4}, "bonds_to_the_slab_Å": {"H–N": "1.06", "H–Ti": "1.76 to 1.77"}, "to_the_nearest_other_copy_Å": "1.90 to 2.18", "mean_bader_charge_e": -0.11, "work_function_eV": 5.23, "largest_move_of_a_slab_atom_Å": 0.22, "the_last_copy_is_bonded": "H to 1 N", "the_last_copy's_wavenumbers_cm-1": "486 646 2868", "structure_Å": "H 7.34 5.90 1.74; H 4.02 0.92 1.74; H 2.10 0.19 1.04; H 5.42 5.16 1.04; H -4.10 9.93 1.75; H 3.37 4.95 1.75; H -1.78 8.38 1.71; H 5.69 3.41 1.71; H 7.28 7.95 1.04; H 3.96 2.97 1.04"}}, {"copies": 12, "per_nm²": 11.2, "each_further_copy_eV": {"rev-vdW-DF2": 0.54, "r²SCAN+rVV10": 0.58, "optB88-vdW": 0.62, "RPBE": 0.73, "range": "0.19 eV, 31% of their mean size (0.08 eV without RPBE)", "signs": "agree"}, "mean_of_all_copies_eV": {"rev-vdW-DF2": 0.39, "r²SCAN+rVV10": 0.33, "optB88-vdW": 0.4, "RPBE": 0.53}, "in_rev-vdW-DF2": {"copies_by_their_bonds": {"H to 1 Ti": 6, "H to 1 N": 5, "H to 1 N and 1 Ti": 1}, "bonds_to_the_slab_Å": {"H–N": "1.05 to 1.08", "H–Ti": "1.78 to 2.08"}, "to_the_nearest_other_copy_Å": "1.68 to 2.12", "mean_bader_charge_e": -0.03, "work_function_eV": 4.92, "largest_move_of_a_slab_atom_Å": 0.21, "the_last_copy_is_bonded": "H to 1 Ti", "the_last_copy's_wavenumbers_cm-1": "567 638 1450", "structure_Å": "H 5.05 5.24 1.06; H 2.63 7.01 1.05; H 3.51 5.04 1.70; H 2.45 9.12 1.72; H 5.83 3.34 1.73; H 0.90 6.66 1.73; H 1.40 4.24 1.05; H 3.86 2.93 1.08; H 0.73 8.77 1.06; H 5.90 1.19 1.05; H 4.29 0.82 1.71; H 1.56 2.70 1.74"}}, {"copies": 14, "per_nm²": 13.0, "each_further_copy_eV": {"rev-vdW-DF2": 0.51, "r²SCAN+rVV10": 0.38, "optB88-vdW": 0.46, "RPBE": 0.67, "range": "0.29 eV, 57% of their mean size (0.13 eV without RPBE)", "signs": "agree"}, "mean_of_all_copies_eV": {"rev-vdW-DF2": 0.4, "r²SCAN+rVV10": 0.34, "optB88-vdW": 0.41, "RPBE": 0.55}, "in_rev-vdW-DF2": {"copies_by_their_bonds": {"H to 1 Ti": 8, "H to 1 N": 6}, "bonds_to_the_slab_Å": {"H–N": "1.05 to 1.08", "H–Ti": "1.76 to 1.78"}, "to_the_nearest_other_copy_Å": "1.68 to 2.29", "mean_bader_charge_e": -0.07, "work_function_eV": 5.63, "largest_move_of_a_slab_atom_Å": 0.23, "the_last_copy_is_bonded": "H to 1 Ti", "the_last_copy's_wavenumbers_cm-1": "523 609 1501", "structure_Å": "H 5.02 7.60 1.75; H 3.11 4.92 1.69; H 5.76 3.21 1.73; H 2.83 7.09 1.08; H 3.81 2.87 1.09; H 1.61 4.56 1.02; H 6.09 1.32 1.05; H 0.81 6.62 1.72; H 2.42 9.11 1.67; H 4.22 0.79 1.71; H 0.71 8.80 1.07; H 4.40 9.69 1.04; H 1.60 2.59 1.73; H 8.40 1.46 1.72"}}, {"copies": 22, "per_nm²": 20.5, "each_further_copy_eV": {"rev-vdW-DF2": 0.61, "r²SCAN+rVV10": 0.62, "optB88-vdW": 0.66, "RPBE": 0.79, "range": "0.18 eV, 27% of their mean size (0.05 eV without RPBE)", "signs": "agree"}, "mean_of_all_copies_eV": {"rev-vdW-DF2": 0.48, "r²SCAN+rVV10": 0.44, "optB88-vdW": 0.5, "RPBE": 0.64}, "in_rev-vdW-DF2": {"copies_by_their_bonds": {"H to 1 N": 12, "H to 1 Ti": 10}, "bonds_to_the_slab_Å": {"H–N": "1.06 to 1.07", "H–Ti": "1.79 to 1.80"}, "to_the_nearest_other_copy_Å": "1.80 to 2.20", "mean_bader_charge_e": 0.02, "work_function_eV": 5.47, "largest_move_of_a_slab_atom_Å": 0.07, "the_last_copy_is_bonded": "H to 1 N", "the_last_copy's_wavenumbers_cm-1": "476 611 2680", "structure_Å": "H 7.15 8.02 1.09; H -1.64 8.29 1.70; H 7.60 5.72 1.68; H -0.82 4.15 1.70; H 5.31 5.25 1.10; H 2.50 9.13 1.70; H 4.60 9.23 1.07; H 1.99 0.28 1.09; H 3.32 4.98 1.70; H 3.84 3.04 1.10; H 1.29 4.25 1.07; H 5.93 1.16 1.07; H 5.83 3.31 1.70; H 4.28 0.75 1.68; H 3.21 7.14 1.07; H 4.86 7.55 1.68; H 7.86 4.04 1.07; H 6.64 9.96 1.70; H 0.39 9.02 1.07; H 1.54 2.57 1.68; H -0.11 2.17 1.07; H -1.54 6.13 1.07"}}, {"copies": 24, "per_nm²": 22.4, "each_further_copy_eV": {"rev-vdW-DF2": 0.6, "r²SCAN+rVV10": 0.48, "optB88-vdW": 0.56, "RPBE": 0.8, "range": "0.32 eV, 52% of their mean size (0.12 eV without RPBE)", "signs": "agree"}, "mean_of_all_copies_eV": {"rev-vdW-DF2": 0.49, "r²SCAN+rVV10": 0.44, "optB88-vdW": 0.5, "RPBE": 0.65}, "in_rev-vdW-DF2": {"copies_by_their_bonds": {"H to 1 Ti": 12, "H to 1 N": 12}, "bonds_to_the_slab_Å": {"H–N": "1.07", "H–Ti": "1.77"}, "to_the_nearest_other_copy_Å": "1.88", "mean_bader_charge_e": 0.0, "work_function_eV": 6.0, "largest_move_of_a_slab_atom_Å": 0.08, "the_last_copy_is_bonded": "H to 1 Ti", "the_last_copy's_wavenumbers_cm-1": "589 603 1503", "structure_Å": "H 0.97 6.66 1.69; H 6.86 7.84 1.08; H 7.69 3.70 1.08; H 1.05 4.53 1.08; H 0.22 8.67 1.08; H 5.20 5.36 1.08; H -0.61 2.04 1.08; H 1.88 0.38 1.08; H 2.71 7.01 1.08; H 5.12 7.49 1.69; H 0.14 0.02 1.69; H 5.95 3.34 1.69; H 8.44 1.68 1.69; H 4.29 0.85 1.69; H 2.63 9.15 1.69; H 1.80 2.51 1.69; H 3.46 5.00 1.69; H 4.37 9.50 1.08; H 6.03 1.21 1.08; H 3.54 2.87 1.08; H -1.52 8.32 1.69; H -0.69 4.17 1.69; H -1.44 6.19 1.08; H 7.61 5.83 1.69"}}], "denser_layers": "With 25 copies DFT's relaxations left no such layer: two copies came within bonding distance (2 starts). So the last row is where the search ended, and a real layer may saturate before or after it.", "lower_structures": ["In rev-vdW-DF2, with 14 in the cell, a start in which two copies came within bonding distance ended 1.30 eV a cell lower, so that layer is at best metastable.", "In rev-vdW-DF2, with 22 in the cell, a start in which two copies came within bonding distance ended 8.15 eV a cell lower, so that layer is at best metastable.", "In rev-vdW-DF2, with 24 in the cell, a start in which two copies came within bonding distance ended 6.07 eV a cell lower, so that layer is at best metastable."], "whether_the_methods_agree_on_further_copies": {"margin_eV": 0.05, "on_each_member's_sign": {"agree": 8, "disagree": 0}, "on_each_pair's_order": {"agree": 21, "disagree": 1, "too_close_to_tell": 6}}, "doubts": ["Some of these results are doubtful; see the notes after them."], "notes_on_the_results": {"doubts": ["The layer of 18 has no energy. In DFT two copies joined."]}, "run_times": ["a search for a fragment's layers with the learned potential PET-MAD (121 atoms): 3,318 s on 16 vCPUs (AMD EPYC).", "anneals by molecular dynamics, and relaxations with a learned potential, and not DFT, 10 runs (97 to 121 atoms): 105 to 173 s each on one shared H100.", "relaxations with a learned potential, and not DFT, 10 runs (97 to 121 atoms): 1 to 2 s each on one shared H100.", "rev-vdW-DF2 relaxation of a slab in our DFT code, 43 runs (96 to 121 atoms): 52 to 863 s each on 16 vCPUs (AMD EPYC, Intel Xeon).", "rev-vdW-DF2 single point on a slab in our DFT code, with a search for lower electronic states, 10 runs (96 to 120 atoms): 50 to 540 s each on 16 vCPUs (AMD EPYC, Intel Xeon).", "r²SCAN+rVV10 single point on a slab in our DFT code, with a search for lower electronic states, 9 runs (96 to 120 atoms): 131 to 300 s each on 16 vCPUs (AMD EPYC, Intel Xeon).", "optB88-vdW single point on a slab in our DFT code, with a search for lower electronic states, 9 runs (96 to 120 atoms): 40 to 129 s each on 16 vCPUs (AMD EPYC, Intel Xeon).", "RPBE single point on a slab in our DFT code, with a search for lower electronic states, 9 runs (96 to 120 atoms): 35 to 109 s each on 16 vCPUs (AMD EPYC, Intel Xeon).", "rev-vdW-DF2 force constants of an adsorbate by finite differences in our DFT code, 8 runs (97 to 120 atoms): 93 to 287 s each on 16 vCPUs (AMD EPYC, Intel Xeon)."]}